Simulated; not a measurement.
{"formula": "SrAu10Al2", "space_group": "Fmmm", "property": "orbital make-up of the electronic states", "method": {"name": "r²SCAN, with Löwdin's projections of the states", "program": "our DFT code", "known_error": "In our tests on 61 crystals, our DFT code and VASP agreed within 0.05 eV on a centre and 1 point on a share nine times in ten, but another choice of orbitals often changes a share by 10 to 60% of itself, and typically moves a centre by 0.1 eV, or by 0.3 for an early metal's d and 0.7 for a metal's p."}, "notes": ["Our DFT code projects the states on free atoms' orbitals, made orthogonal by Löwdin's method, and our own script averages over energy, so counts and shares are approximate.", "A shell's centre is the mean energy of the middle 80% of its filled states, over all its element's atoms, and its marks are the means around their 10% and 90% points. Its count includes its share of the bonds, so a formally empty shell has one too.", "Energies are from the Fermi level, and states are counted down to −12 eV, or −17 for Al 3p. A shell may have gaps between its marks, so its centre is a mean and needn't be a level. Weight in a distant band can pull a mark far out, and the centre too.", "Densities of states are of both spins, and are converged to about 5%, except beside narrow peaks and in dips. Those at the Fermi level are averaged over about 0.1 eV, so beside a steep edge they take in its tail.", "The empty d shell of Sr is projected on for the shares, and not for the counts.", "The d shell of Sr is wide enough to take in part of the neighbours' states, so its weight at the Fermi level can be too high.", "These states are calculated without spin–orbit coupling, which would split Au 5d."], "caution": "Some of these results are doubtful; see the notes after them.", "values": {"filled_shells": {"Au 5d": {"electrons_per_atom": 9.7, "centre_eV": -4.73, "lower_mark_eV": -6.5, "upper_mark_eV": -3.0}, "Al 3p": {"electrons_per_atom": 2.6, "centre_eV": -4.67, "lower_mark_eV": -8.2, "upper_mark_eV": -0.9}}, "states_at_the_fermi_level_per_eV_per_atom": 0.26, "mean_states_per_eV_per_atom_in_ranges_from_the_fermi_level": {"−1.5 to 0 eV": 0.26, "−0.3 to 0 eV": 0.21, "0 to 0.3 eV": 0.29, "0 to 1.5 eV": 0.32}, "shares_at_the_fermi_level_percent": {"Au 5d": 20, "Al 3p": 15, "Sr 4d": 7, "the rest": 58}, "states_at_the_fermi_level_per_eV_per_atom_of_its_element": {"Sr 4d": 0.22, "Au 5d": 0.066, "Al 3p": 0.25}}, "structure": {"cell": {"a": 5.529, "b": 12.328, "c": 14.498}, "sites": [["Sr", "4a", 0, 0, 0], ["Au", "8e", 0.25, 0.25, 0], ["Au", "16m", 0, 0.1141, 0.3746], ["Au", "16m", 0, 0.159, 0.1704], ["Al", "8d", 0.25, 0, 0.25]], "relaxed_in": "r²SCAN", "starting_structure": "a calculated one from the Alexandria database"}, "ground_state": {"method": "r²SCAN", "program": "our DFT code", "energy_above_hull_meV_per_atom": 4, "magnetic_order": "none"}, "notes_on_the_results": {"notes": ["Within 1.5 eV of the Fermi level the density of states, per eV and atom and averaged over about 0.1 eV, is highest (0.35) at +1.45 eV. Within 1.5 eV of the Fermi level it is lowest (0.20) at −0.25 eV.", "The rest of the states lies in shells that aren't named, such as most elements' outer s, or in no orbital, as between the atoms. At the Fermi level it is so large that the named shells are a poor description. Most metals' empty p shells aren't projected on, so their neighbours' counts and shares take in part of that weight."]}, "run_times": {"this_property": ["Our DFT code, r²SCAN single point with density of states, 2 runs (13 atoms, 8×8×8 k-mesh, 14×14×14 k-mesh for the density of states): 72 to 80 s each on 16 vCPUs (AMD EPYC).", "Of these, the runs added for the analysis of the shells (methods run: r²SCAN) used 21 vCPU-minutes.", "Of these, the runs added for the analysis of the Fermi level (methods run: r²SCAN) used 19 vCPU-minutes.", "A calculation may also rest on runs that weren't added for it."]}}